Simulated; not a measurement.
{"formula": "Fr2Mg2Po3", "space_group": "C2/m", "property": "relaxed structure and formation energy", "method": {"name": "r²SCAN+rVV10", "program": "our DFT code", "known_error": "On compounds with a large volume per atom in our tests, it missed measured formation enthalpies by 0.06 eV per atom and volumes by 1.7% on average."}, "notes": ["A learned potential took the relaxation's first steps, and DFT finished it. No distortion of lower symmetry was looked for, except any that an order of spins or orbitals brings, so the crystal may be unstable against one.", "The values with spin–orbit coupling rest on a further run, with no atom moved. All the others leave it out. In our tests on six compounds, our DFT code and VASP differed by 0.01 eV per atom on average in the coupling's effect on the formation energy.", "The hull is built from a list of measured and predicted phases of these elements, in the same method. Most of those were relaxed by a learned potential and then loosely by DFT, which in a few left the potential's cell as it was.", "The density takes Po's mass number as 209.", "A label such as Po1 counts that element's sites, in the structure's order.", "Our list of phases has no other structure of this formula, so none was compared.", "Nearly all the compounds of Fr and Po from which the hull is built are copies of like elements' compounds, so a missing competing phase is likelier than usual.", "Polonium and francium have no stable isotopes, so this crystal is radioactive.", "Its two gaps alone don't show whether spin–orbit coupling has inverted the bands.", "Without spin–orbit coupling, the gap in r²SCAN+rVV10 of a compound of Pb, Bi or Po can be far wider than the real one, as it is in PbTe and Bi₂Te₃.", "With spin–orbit coupling a gap in r²SCAN+rVV10 is usually too narrow, unless the bands are inverted, so it needn't be nearer the real one than the gap without."], "values": {"formation_energy_eV_per_atom": -0.958, "energy_above_hull_meV_per_atom": 45, "band_gap_eV": 1.11, "gap_is_direct": false, "least_direct_gap_eV": 1.18, "density_g_per_cm3": 6.09, "volume_Å3_per_atom": 43.68, "magnetic_order": "none", "formation_energy_with_spin_orbit_eV_per_atom": -0.876, "band_gap_with_spin_orbit_eV": 0.75, "least_direct_gap_with_spin_orbit_eV": 0.78, "dimensions_of_bonding": 3, "is_polar": false, "nearest_neighbours_Å": {"Mg–Po": 2.78, "Fr–Po": 3.82}, "neighbours": {"Fr": "7 Po at 3.82 to 4.50 Å, 3 Fr (1 at 4.46 and 2 at 4.78 Å) and 6 Mg at 4.57 to 4.88 Å", "Mg": "4 Po (1 at 2.78 and 3 at 2.94 Å) [tetrahedron, angles 106 to 113°]", "Po1": "2 Mg at 2.78 Å (180° apart) and 4 Fr at 3.82 Å", "Po2": "3 Mg at 2.94 Å and 5 Fr (2 at 4.09, 2 at 4.26 and 1 at 4.50 Å)"}, "shortest_distances_of_other_pairs_Å": {"Mg–Mg": 3.53}, "lowest_mixture_of_other_formulas": [{"formula": "Fr2Mg3Po4", "space_group": "Ibam", "share_of_atoms": 0.643, "formation_energy_eV_per_atom": -0.978, "structure_is_by_analogy": true}, {"formula": "Fr2MgPo2", "space_group": "Ibam", "share_of_atoms": 0.357, "formation_energy_eV_per_atom": -1.048, "structure_is_by_analogy": true}], "energy_above_that_mixture_meV_per_atom": 45}, "structure": {"cell": {"a": 15.655, "b": 4.782, "c": 9.775, "beta": 123.33}, "sites": [["Fr", "4i", 0.4317, 0, 0.6489], ["Mg", "4i", 0.1963, 0, 0.0648], ["Po", "2a", 0, 0, 0], ["Po", "4i", 0.1862, 0, 0.7557]], "relaxed_in": "r²SCAN+rVV10", "before_relaxation": {"source": "a guess, made by putting other elements into another crystal's structure, with its cell estimated from like compounds, by learned potentials and a fit to DFT's volumes", "space_group": "C2/m", "cell": {"a": 15.955, "b": 4.833, "c": 9.762, "beta": 123.37}, "sites": [["Fr", "4i", 0.433, 0, 0.6517], ["Mg", "4i", 0.1956, 0, 0.0677], ["Po", "2a", 0, 0, 0], ["Po", "4i", 0.1863, 0, 0.7561]]}}, "notes_on_the_results": {"notes": ["The formation energy is relative to bcc Fr (a calculated form, as the solid has never been made), hcp Mg and simple cubic Po.", "The relaxed crystal is itself among the listed phases, one built by analogy with a form of Cs₂Mg₂Te₃.", "No moments survive from a start with parallel spins.", "The band gap is indirect, from the zone-boundary point k = (1, 0, −0.5) to Γ. The least direct gap lies at Γ. Here k is in the reciprocal axes of the conventional cell."]}, "run_times": {"relaxation_and_ground_state": ["The learned potential PET-MAD, first guess at the structure, which DFT may not use (7 atoms): 14 s on 4 vCPUs (Intel Xeon).", "Our DFT code, r²SCAN+rVV10 single point, 2 runs (7 atoms): 32 s (24 k-points) and 77 s (36 k-points, spin-polarised) on 4 vCPUs (Intel Xeon).", "Our DFT code, r²SCAN+rVV10 relaxation (7 atoms, 36 k-points, 24 steps): 12 min on 4 vCPUs (Intel Xeon).", "Our DFT code, r²SCAN+rVV10 relaxation (7 atoms, 135 k-points, 7 steps): 98 s on 16 vCPUs (Intel Xeon).", "Our DFT code, r²SCAN+rVV10 single point with band energies (7 atoms, 36 k-points, bands at 86 k-points): 19 s on 16 vCPUs (Intel Xeon).", "Our DFT code, r²SCAN+rVV10 single point with band energies, 2 runs (7 atoms, 36 k-points): 37 s (bands at 11 k-points) and 41 s (bands at 21 k-points) on 4 vCPUs (Intel Xeon).", "Our DFT code, r²SCAN+rVV10+SOC single point with band energies, 2 runs (7 atoms, 24 k-points): 34 s (bands at 11 k-points) and 6.5 min (with a search for the band edges over many further k-points) on 16 vCPUs (Intel Xeon).", "Together these used 3.4 vCPU-hours."]}}